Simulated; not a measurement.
{"formula": "PbCl2", "space_group": "Pnma", "property": "relaxed structure and ground state", "method": {"name": "PBE+D3", "program": "dft", "in_general": "The crystal is relaxed with density functional theory in a plane-wave PAW code, using PBE+D3, with spin. That is PBE, a GGA functional, with the D3(BJ) correction for dispersion forces. DFT starts from a learned potential's guess (PET-MAD or PET-OMat) where that lies near the starting structure, and from the starting structure too where the guess goes far. A few collinear magnetic orders are tried wherever a moment survives, and the relaxation keeps the starting symmetry unless such an order lowers it. All this is at 0 K, for perfectly ordered crystals, without zero-point energy, spin–orbit coupling or a Hubbard U.", "caveats": ["Spin–orbit coupling, which is left out, may narrow this gap. In our tests on 186 insulators with lead, pooled over methods from PBE and r²SCAN to hybrids and G₀W₀, it took 0.3 eV off the gap in the median, and up to 1.4."]}, "structure": {"cell": {"a": 7.601, "b": 4.541, "c": 9.115}, "sites": [["Pb", "4c", 0.2369, 0.25, 0.0938], ["Cl", "4c", 0.0173, 0.25, 0.8394], ["Cl", "4c", 0.1419, 0.25, 0.4217]], "relaxed_in": "PBE+D3", "starting_structure": "a measured one from the Crystallography Open Database", "before_relaxation": {"space_group": "Pnma", "cell": {"a": 7.608, "b": 4.525, "c": 9.03}, "sites": [["Pb", "4c", 0.2383, 0.25, 0.0956], ["Cl", "4c", 0.0232, 0.25, 0.837], ["Cl", "4c", 0.139, 0.25, 0.4258]]}}, "values": {"volume_Å3_per_atom": 26.22, "density_g_per_cm3": 5.87, "formation_energy_eV_per_atom": -1.31, "band_gap_eV": 3.83, "least_direct_gap_eV": 3.94, "magnetic_order": "none"}, "measured": ["Measured at an unlisted temperature: a = 7.608 Å, b = 4.525 Å and c = 9.030 Å (Wyckoff, Crystal Structures, volume 1, 1963; COD 9009195). The relaxed volume is 1.2% larger. In the measured cell, the relaxed fractional coordinates put every atom within 0.05 Å of its measured place."], "notes_on_the_results": {"notes": ["Relaxed PbCl₂: space group Pnma, 12 atoms in the primitive cell, 26.22 Å³ per atom, 5.87 g/cm³", "Neighbours: Pb has 7 Cl at 2.86 to 3.08 Å [2 more Cl at 3.70 Å]. Cl1 has 3 Pb (1 at 2.86 and 2 at 3.04 Å). Cl2 has 4 Pb (2 at 2.91, 1 at 3.07 and 1 at 3.08 Å).", "Formation energy: −1.310 eV per atom, from fcc Pb (space group Fm-3m) and Cl₂ molecules.", "Magnetism: no moments survive from a start with parallel spins.", "Band gap (PBE+D3): 3.83 eV, indirect, from a point near k = (0, 0.5, 0.22) to a point near k = (0.38, 0.28, 0). The least direct gap is 3.94 eV, at a point near k = (0.33, 0.3, 0). Spin–orbit coupling, which is left out, may narrow this gap. In our tests on 186 insulators with lead, pooled over methods from PBE and r²SCAN to hybrids and G₀W₀, it took 0.3 eV off the gap in the median, and up to 1.4. Here k is in the reciprocal axes of the conventional cell."]}, "run_times": {"this_calculation": ["PBE+D3 single point (12 atoms, 45 k-points, spin-polarised): 10 s on 4 vCPUs (AMD EPYC).", "PBE+D3 relaxation (12 atoms, 45 k-points, 7 steps): 18 s on 4 vCPUs (AMD EPYC).", "PBE+D3 relaxation (12 atoms, 120 k-points, 2 steps): 9 s on 16 vCPUs (Intel Xeon).", "PBE+D3 single point with band energies, 4 runs (12 atoms, 45 k-points): from 13 s (bands at 69 k-points) to 18 s (bands at 78 k-points) on 4 vCPUs (AMD EPYC), summing to 59 s.", "s-dftd3, D3 dispersion energies at several volumes (12 atoms): 1 s on 4 vCPUs (AMD EPYC).", "Together these used 8.3 vCPU-minutes."]}}